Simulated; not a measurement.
{"formula": "Rb2CoPu3O12", "space_group": "P-1", "property": "Bader charges", "method": {"name": "r²SCAN+U (U = 2.3 eV on Co and 1 eV on Pu), with Bader's analysis of the density", "program": "our DFT code", "known_error": "In our tests on over 100 crystals, our DFT code's and VASP's mean charges of an element differed by 0.01 e in the median, and by about 0.3 e at most, in perchlorates, where our DFT code's match a calculation with all the electrons."}, "notes": ["Sites are numbered by element in the order of the structure's list, and are given only where an element's atoms differ by 0.05 e or more.", "A Bader charge is not an oxidation state: in a salt it's usually smaller, and in an alloy it also counts how the atoms share the space.", "Our own script averages the atoms' charges, and gives any maximum of the density on a bond between two like atoms of a non-metal or metalloid to those atoms.", "The values leave out spin–orbit coupling.", "The remaining notes are on the crystal's structure and ground state.", "In our tests on oxides, the gap in r²SCAN with a U missed measured ones by 0.5 eV on average, and was about as often too wide as too narrow.", "With spin–orbit coupling a gap in r²SCAN+U is usually too narrow, so it needn't be nearer the real one than the gap without.", "r²SCAN+U can choose the wrong magnetic order, or give one to a crystal that really has none.", "With a U, an order of the d orbitals can distort a crystal far more than it really does."], "caution": "The crystal's structure or ground state is in some doubt; see the notes after the results.", "structure": {"cell": {"a": 7.252, "b": 7.295, "c": 7.326, "alpha": 94.03, "beta": 115.14, "gamma": 119.62}, "sites": [["Rb", "2i", 0.2306, 0.8728, 0.6248], ["Co", "1a", 0, 0, 0], ["Pu", "1c", 0, 0.5, 0], ["Pu", "1e", 0.5, 0.5, 0], ["Pu", "1h", 0.5, 0.5, 0.5], ["O", "2i", 0.088, 0.4919, 0.8009], ["O", "2i", 0.1292, 0.8346, 0.0479], ["O", "2i", 0.2253, 0.1923, 0.3287], ["O", "2i", 0.2632, 0.1968, 0.9165], ["O", "2i", 0.3328, 0.5254, 0.6249], ["O", "2i", 0.3651, 0.6017, 0.2153]], "relaxed_in": "r²SCAN+U (U = 2.3 eV on Co and 1 eV on Pu)", "starting_structure": "a calculated one from the Alexandria database"}, "values": {"mean_charges_e": {"Rb": 0.91, "Co": 1.77, "Pu": 2.69, "O": -0.97}, "charges_of_unlike_sites_e": {"Pu1": 2.78, "Pu2": 2.55, "Pu3": 2.76, "O1": -0.89, "O2": -1.0, "O3": -0.95, "O4": -0.96, "O5": -0.93, "O6": -1.1}, "mean_basin_volumes_Å3": {"Rb": 27.5, "Co": 8.0, "Pu": 14.0, "O": 14.8}}, "ground_state": {"method": "r²SCAN+U", "program": "our DFT code", "energy_above_hull_meV_per_atom": 72, "magnetic_order": "ferromagnetic", "kind_of_order_is_decided_in_this_method": false}, "notes_on_the_results": {"notes": ["The remaining notes are on the crystal's structure and ground state.", "The crystal's relaxation moved far from the starting structure.", "The crystal's relaxation began in space group R-3m with 18 atoms in the primitive cell, and didn't keep that symmetry.", "The ground state's moments on plutonium are the spins alone, without the orbital moments that spin–orbit coupling brings. The real moments on plutonium, and their order, may be quite different, or they may vanish."]}, "run_times": {"this_property": ["Our DFT code, r²SCAN+U single point with Bader charges (18 atoms, 144 k-points, spin-polarised): 2.3 min on 16 vCPUs (Intel Xeon)."]}}